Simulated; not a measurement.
{"formula": "Sr5(O2)(PO4)3", "space_group": "P6_3/m", "property": "lattice thermal conductivity", "of": {"temperature_K": 600}, "method": {"name": "the phonons' Boltzmann equation with three-phonon, four-phonon and isotope scattering but none by electrons or spins, and wave-like tunnelling between branches, on forces from r²SCAN", "program": "The DFT code, phono3py 4.13 and FourPhonon 1.3, with our own scripts for the force constants", "known_error": "In our tests near 300 K, some in PBEsol, crystals that were too anharmonic for this method or had imaginary modes came out at 0.3 to 4 times the measured value."}, "notes": ["The crystal is taken as perfectly ordered, and any mixing of its elements on one kind of site, as in a solid solution, would usually lower the conductivity, and greatly if their masses differ widely.", "An element's sites are numbered in the order in which the structure lists them.", "The supercells' electrons are smeared by 0.2 eV, which weakens any anomaly that comes from the Fermi surface.", "Wavevectors q are in the reciprocal axes of the conventional cell.", "The remaining notes are on the crystal's structure and ground state.", "r²SCAN can give a metal moments that are too large, or that the real one lacks, and can choose the wrong order."], "caution": "Some of these results are doubtful; see the notes after them.", "structure": {"cell": {"a": 9.777, "c": 7.273}, "sites": [["Sr", "4f", "1/3", "2/3", 0.0001], ["Sr", "6h", 0.0121, 0.2553, 0.25], ["P", "6h", 0.4026, 0.3694, 0.25], ["O", "4e", 0, 0, 0.0908], ["O", "6h", 0.1477, 0.6673, 0.25], ["O", "6h", 0.5344, 0.1196, 0.25], ["O", "12i", 0.0866, 0.3492, 0.5782]], "relaxed_in": "r²SCAN", "starting_structure": "a calculated one from the Alexandria database"}, "values": {"conductivity_W_per_m_K": null}, "ground_state": {"method": "r²SCAN", "program": "dft", "energy_above_hull_meV_per_atom": 0, "magnetic_order": "antiferromagnetic"}, "notes_on_the_results": {"notes": ["The conductivity isn't settled, since at 600 K the calculated widths of its phonons are on average 11.3% of their frequencies, and we trust this perturbation theory only up to 8%. Without four-phonon scattering, whose calculated rates are unsure once they are so high, the mean width would be 6.4%. The fitted force constants give no imaginary phonon.", "The solution itself came to 1.04 W/(m K), as a mean over directions. That and the figures below may be far off, and count as no values. In our tests, crystals that were too anharmonic mostly came out at 0.4 to 0.9 times their measured conductivities, but CuI at 4 times. The force constants were fitted to the forces in 16 randomly displaced supercells, without the long-range forces of Born charges, which need a gap.", "By direction, the solution came to 0.90 W/(m K) in the plane of a and b, and 1.34 along c.", "The forces are those of the antiferromagnetic state that was calculated, at 0 K. Its spins then have less symmetry than the crystal, so the fit averages the force constants over their domains, and misses the harmonic forces by 2.2%. Heat that the spins carry is left out, and so is their scattering of phonons. That scattering would lower the lattice's part, above all where the spins are disordered. In r²SCAN the crystal has no gap, or one of under 0.1 eV. Heat that electrons carry, which is most of a good metal's, is left out, and so is their scattering of phonons. In our test, InAs, InSb and black phosphorus, whose calculated gaps are under 0.1 eV, came within 13% of their measured conductivities. Cu, TiC and θ-TaN came within 15% of the lattice's part in published calculations that have that scattering, but W was 4 times as high. Al was about 2 to 3.5 times as high as published even without it. TiN, HfN, TaC and NbC, which were checked for their high values, were 4 to 9 times as high as published lattice parts.", "The heat capacity is 2.69 MJ/(m³ K). In displacements as large as classical thermal motion's, the cubic forces are 20% of the harmonic ones. The strongest bonds set that figure, which says little of a loosely held atom. Over all the modes, most of which carry little heat, the phonons' widths are on average 11.3% of their frequencies, and would be 6.4% without four-phonon scattering. Four-phonon collisions make 21% of the scattering of those that carry the heat.", "Half of the heat is carried by phonons below 46 cm⁻¹, and nine tenths below 202, in a spectrum that reaches 1194 and whose widest gap runs from 592 to 940. Half is carried by free paths of over 7.4 nm, in modes that hold 0.33% of the heat capacity. Half is carried by phonons that are faster than 2.9 km/s, and half by those that live longer than 2.6 ps. These medians follow whichever modes still carry the heat, so more scattering can raise them.", "By frequency, in steps of 50 cm⁻¹ from zero, the shares of the heat are 52, 24, 9, 3, 5 and 4%, with 3% above 300. By branch, counted from the lowest at each wavevector, the first 6 carry 19, 31, 20, 2, 1 and 0%, and the other 126 together 27%.", "These are the 8 modes with the largest shares of the heat on this mesh of 125 wavevectors, each with its number of equivalent wavevectors, its frequency, speed and lifetime, and their joint share: branch 3 at q = (1/5, 0, 0), ×6, 43 cm⁻¹, 5.2 km/s, 4.5 ps, 13.9%; branch 2 at q = (1/5, 0, 0), ×6, 24 cm⁻¹, 3.0 km/s, 10 ps, 10.1%; branch 1 at q = (1/5, 0, 1/5), ×12, 37 cm⁻¹, 2.9 km/s, 3.7 ps, 6.9%; branch 2 at q = (1/5, 0, 1/5), ×12, 39 cm⁻¹, 3.0 km/s, 3.0 ps, 6.2%; branch 3 at q = (0, 0, 1/5), ×2, 57 cm⁻¹, 5.8 km/s, 3.0 ps, 5.2%; branch 1 at q = (0, 0, 1/5), ×2, 29 cm⁻¹, 3.1 km/s, 6.0 ps, 2.9%; branch 2 at q = (0, 0, 1/5), ×2, 29 cm⁻¹, 3.1 km/s, 6.0 ps, 2.9%; branch 2 at q = (1/5, 1/5, 0), ×6, 41 cm⁻¹, 3.0 km/s, 3.5 ps, 2.8%. The modes nearest Γ also stand for the longer waves that the mesh misses, so their shares, and those of the lowest frequencies, depend on the mesh. The four-phonon rates are sampled at random, so the lifetime and share of a mode that is scattered mostly that way can be far off.", "It would be 20% higher without four-phonon scattering, the same with one isotope of each element, and the same by relaxation times, which treat every collision as resisting the flow. Tunnelling between modes gives 54% of it, or 0.56 W/(m K), which is left out of the shares of the heat above. Our own correction for the longest sound waves, which phono3py's mesh samples poorly, gives 10% of the conductivity. In grains of 100 nm, whose walls scatter every phonon, it is 0.99 W/(m K), or 95% as much. That includes 0.56 W/(m K) of tunnelling, which was calculated again with the walls' scattering added to the modes' widths. Of the heat in those grains, tunnelling aside, half is carried below 51 cm⁻¹ and nine tenths below 215, and the lowest three branches carry 66%. With tunnelling, the conductivity within such a grain is 0.84 W/(m K) along a, 0.84 along b and 1.29 along c. Tunnelling isn't calculated again for the mean values without four-phonon scattering and with one isotope of each element, but is held at 0.56 W/(m K).", "By the fitted force constants, the lowest optical mode at Γ is 46 cm⁻¹, with 52% of its kinetic energy on Sr (41% on Sr1 and 11% on Sr2) and 47% on O (29% on O4 and 12% on O3); and the lowest mode of the waves that double the cell, at M, is 51 cm⁻¹, moving the atoms mostly along c, with 63% of its kinetic energy on Sr (37% on Sr2 and 26% on Sr1), 26% on O (11% on O4) and 11% on P. A mode can be low because its atoms are heavy, so these shares needn't show which atom is held most loosely.", "At 600 K its phonons are strongly damped. Heat then also shifts their frequencies, which is left out, and can change the value by a third or more.", "Its harmonic spectrum, by frozen waves, isn't settled, since shifts of the atoms by about 0.003 Å changed the energy or the moments by more than harmonic forces allow. So its stability isn't known, and the same may have spoilt the numbers here.", "The remaining notes are on the crystal's structure and ground state.", "The crystal's O₂ or O₃ groups have unpaired electrons, which r²SCAN spreads into a band. The superoxides of K, Rb and Cs are really insulators (Kováčik et al., 2012, arXiv:1206.1423), and this crystal may well be one too."]}, "run_times": {"this_property": ["Drawing of randomly displaced supercells: 8 s on 4 vCPUs (AMD EPYC).", "r²SCAN single point, 8 runs (440 atoms, spin-polarised): from 20 min to 52 min (both of those: 2×2×2 k-mesh) on 32 vCPUs, summing to 4.5 h.", "r²SCAN single point, 10 runs (spin-polarised): from 13 min (352 atoms, 4 k-points) to 39 min (352 atoms, 2×2×2 k-mesh) on 16 vCPUs (AMD EPYC), summing to 3.3 h.", "r²SCAN single point, out of memory, 2 runs (440 atoms, 16 k-points, spin-polarised): 11 s each on 16 vCPUs (AMD EPYC).", "phono3py and FourPhonon, phonon Boltzmann transport with three-phonon scattering and randomly sampled four-phonon processes, after a fit of force constants to given forces (44 atoms, 125 three-phonon q-points): 6.5 min on 16 vCPUs (AMD EPYC).", "Together these used 199 vCPU-hours."]}}